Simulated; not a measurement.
{"formula": "CdPdRh2O6", "space_group": "Cmmm", "property": "electric field gradients and quadrupole couplings", "method": {"name": "r²SCAN", "program": "dft", "known_error": "In our tests on 74 crystals, none a known magnet or with a U, 83 quadrupole couplings lay typically 10% from the measured ones, but small ones can be far off, and in four salts with nearly degenerate d orbitals Fe's Mössbauer splittings were mostly 1.6 to 3 times too large."}, "notes": ["The gradients are for atoms at rest. Vzz is the tensor's principal value of largest size. A coupling is the size of eQVzz/h, for the isotope's tabulated quadrupole moment Q (Stone, IAEA, INDC(NDS)-0833, 2021). A site's number counts its element's sites in the structure's order.", "The gradients are those of the magnetic state, whose order, uneven filling of the orbitals or slight distortion can give a site a gradient or an asymmetry that the structure's symmetry forbids. Where it makes a site's atoms differ, the largest is given. An NQR line leaves out the hyperfine field of that order, which would split it.", "The remaining notes are on the crystal's structure and ground state.", "Without a U, r²SCAN can turn an insulating oxide or halide with moments into a metal.", "r²SCAN can give a metal moments that are too large, or that the real one lacks, and can choose the wrong order."], "caution": "Some of these results are doubtful; see the notes after them.", "structure": {"cell": {"a": 7.169, "b": 10.239, "c": 3.105}, "sites": [["Cd", "2a", 0, 0, 0], ["Pd", "2b", 0.5, 0, 0], ["Rh", "4f", 0.25, 0.25, 0.5], ["O", "4j", 0, 0.17, 0.5], ["O", "8p", 0.2027, 0.3692, 0]], "relaxed_in": "r²SCAN", "starting_structure": "a calculated one from the Open Quantum Materials Database"}, "values": {"sites": {"Cd": {"Vzz_1e21_V_per_m2": -8.08, "asymmetry": 0.3}, "Pd": {"Vzz_1e21_V_per_m2": null}, "Rh": {"Vzz_1e21_V_per_m2": -6.22, "asymmetry": 0.51}, "O1": {"Vzz_1e21_V_per_m2": 5.57, "asymmetry": 0.93, "Vzz_axis": "along a", "isotope": "17O", "quadrupole_coupling_size_MHz": 3.45, "highest_NQR_line_MHz": 0.923}, "O2": {"Vzz_1e21_V_per_m2": -7.81, "asymmetry": 0.21, "Vzz_axis": "at 79° to its shortest bond (to Pd)", "isotope": "17O", "quadrupole_coupling_size_MHz": 4.83, "highest_NQR_line_MHz": 1.44}}}, "ground_state": {"method": "r²SCAN", "program": "dft", "energy_above_hull_meV_per_atom": 0, "magnetic_order": "ferromagnetic"}, "notes_on_the_results": {"notes": ["In 10²¹ V/m², Vzz comes out as −4.9 (asymmetry 0.86) at Pd. That isn't given as a value, since it's what is left of large parts that cancel, on which our codes have disagreed.", "By Löwdin's projections, O1's p orbital along the axis of Vzz holds 1.54 electrons, and the two across it 1.71 each on average; O2's p orbital along the axis of Vzz holds 1.77 electrons, and the two across it 1.57 each on average. These counts move charge from anions to cations, so they compare only between sites with like neighbours, and to about 0.03 electron. In our tests an imbalance of under 0.2 electron followed the gradient poorly.", "At Cd and Rh, a coarser mesh of k-points may change the gradient by up to a quarter, or by 0.04 × 10²¹ V/m² where it is small.", "Where the asymmetry is near 1, Vzz's sign and axis say little.", "The remaining notes are on the crystal's structure and ground state.", "The ground state leaves out spin–orbit coupling, which is strong on Rh, and can change or remove the moments, and with them the order and any gap."]}, "run_times": {"this_property": ["r²SCAN single point with electric field gradients, 2 runs (10 atoms, spin-polarised): 79 s (3,328 k-points) and 82 s (1,620 k-points) on 16 vCPUs.", "r²SCAN single point (10 atoms, 768 k-points, spin-polarised): 51 s on 16 vCPUs (Intel Xeon).", "Together these used 57 vCPU-minutes."]}}